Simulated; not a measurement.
{"material": "amorphous Zr₅₀Ti₃₃Bi₁₇ oxide", "nominal_atomic_percent": {"Bi": 5.83, "O": 65.69, "Ti": 11.32, "Zr": 17.15}, "how_its_cells_were_made": "The learned potential PET-MAD-S 1.6 cooled 6 melts of about 100 atoms (starting temperature 3500 to 4200 K) at 78 to 250 K/ps, with its pressure corrected to DFT's, to 45% of their starting temperature, and then to 300 K in a few ps. VASP, in r²SCAN+rVV10 without spin, then relaxed each glass's atoms and volume at 0 K. Springs kept the hot anions from pairing. So fast a quench leaves more disorder than a real glass has, and the composition may really crystallise or unmix.", "cell": "Number 1 of 6. One cell's values scatter about the glass's.", "atoms_in_the_cell": {"Bi": 6, "O": 65, "Ti": 11, "Zr": 17}, "structure": {"method": "A learned potential's quench, last relaxed in r²SCAN+rVV10 by our DFT code.", "cubic_cell_side_angstrom": 10.78, "positions_angstrom": {"Bi": [[5.53, 0.11, 4.47], [5.84, 7.16, 3.8], [8.74, 2.28, 2.23], [9.63, 5.82, 1.56], [6.97, 3.34, 5.6], [0.1, 9.93, 7.11]], "O": [[9.15, 9.4, 5.85], [10.67, 7.54, 4.68], [5.14, 8.94, 7.82], [5.86, 8.36, 1.87], [7.53, 8.24, 7.89], [6.49, 1.53, 6.8], [9.07, 5.25, 3.46], [5.06, 2.47, 4.95], [2.77, 7.18, 5.3], [8.28, 4.14, 1.19], [10.07, 7.68, 7.77], [8.81, 2.38, 9.91], [4.88, 5.96, 1.38], [7.7, 2.22, 4.05], [6.47, 0.43, 9.42], [7.63, 10.14, 2.92], [5.05, 10.5, 0.62], [0.69, 0.44, 9.17], [3.36, 4.56, 9.74], [5.86, 6.0, 9.31], [4.19, 8.13, 10.42], [10.39, 10.78, 3.5], [5.0, 2.43, 2.25], [2.11, 8.74, 7.94], [9.4, 5.56, 6.2], [1.77, 9.4, 5.3], [4.09, 6.78, 7.28], [2.3, 2.06, 7.75], [1.45, 6.08, 8.95], [3.99, 0.15, 6.06], [2.77, 3.14, 5.54], [7.24, 3.44, 8.27], [3.9, 5.07, 4.04], [8.53, 5.97, 8.7], [2.07, 9.47, 0.29], [3.75, 10.63, 3.22], [1.26, 5.08, 6.4], [6.61, 6.41, 6.32], [1.55, 9.27, 2.69], [10.25, 4.73, 9.9], [8.92, 9.76, 0.03], [3.05, 1.54, 0.43], [1.41, 6.0, 3.33], [3.64, 10.69, 9.01], [0.81, 0.99, 5.82], [0.35, 3.77, 1.46], [9.86, 8.27, 2.14], [7.14, 1.31, 1.1], [2.83, 4.08, 1.7], [4.55, 2.31, 9.01], [0.3, 0.87, 1.14], [7.83, 7.7, 4.34], [4.64, 4.14, 7.14], [7.8, 6.6, 0.31], [2.01, 1.96, 3.11], [5.14, 8.74, 5.0], [6.66, 8.65, 10.19], [0.04, 3.31, 4.78], [3.44, 7.64, 2.85], [10.61, 3.28, 7.68], [9.2, 0.93, 7.9], [0.01, 8.12, 10.24], [6.03, 3.68, 10.55], [2.1, 6.48, 0.72], [1.2, 2.7, 10.07]], "Ti": [[2.39, 1.21, 9.42], [0.99, 2.78, 6.2], [4.91, 4.18, 9.07], [5.88, 7.11, 7.78], [7.53, 1.56, 8.39], [1.59, 7.82, 4.0], [5.8, 7.07, 0.31], [5.15, 9.79, 9.44], [10.35, 2.04, 9.05], [3.12, 5.86, 2.16], [1.39, 2.26, 1.31]], "Zr": [[8.68, 7.94, 9.56], [8.52, 7.42, 6.3], [5.2, 1.89, 0.4], [1.49, 0.19, 4.0], [10.49, 5.54, 7.99], [10.66, 5.3, 4.6], [2.07, 7.88, 9.73], [3.5, 8.78, 6.44], [3.59, 9.31, 1.68], [3.67, 3.12, 3.48], [9.16, 9.21, 3.81], [0.06, 9.57, 0.95], [4.16, 2.02, 6.92], [7.13, 10.05, 1.01], [3.23, 5.3, 6.04], [7.95, 4.42, 9.95], [1.49, 4.73, 10.56]]}}, "density": {"method": "The volume that VASP's r²SCAN+rVV10 gave after the learned potential's quench.", "known_error": "It was 4% from the measured density (root mean square) in 45 oxide glasses and dense films.", "g_per_cm3": 5.79}, "thermal_conductivity": {"method": "Calculated by the harmonic theory of Allen and Feldman, in r²SCAN+rVV10 without spin, by our plane-wave PAW DFT code. That relaxed the cell's atoms again at its volume, to 0.003 eV/Å, and found its force constants by perturbation theory, at 500 eV and Γ. They were interpolated to 4×4×4 wavevectors, with the long-ranged forces of the Born charges. A mode's diffusivity sums its couplings to the others by the heat flux, and we gave that sum's delta function a Gaussian's standard deviation of 1.1 meV, which is four spacings of the lower half of the modes. The modes have Bose–Einstein statistics, and the structure is frozen at every temperature. Anharmonicity, the long free paths of sound waves, any electrons' heat and a film's interfaces are left out.", "known_error": "It usually reads low, and it failed its check on films. For about 55 bulk oxide glasses at room temperature, it gave a median 0.8 of the measured value, and 0.65 to 1.1 for eight in ten. About a quarter of those were measured as diffusivities, which we multiplied by our own heat capacities. For 19 oxide and nitride films the median was 0.8 too, but that range was 0.5 to 1.6, and it predicted the changes between one laboratory's films no better than assuming none. In–Zn and In–Ga–Zn oxides read 0.45 to 0.75, and no oxide of Hf or Zr could be checked. Other temperatures are nearly unchecked, and the cold values can be much lower still, as Si₃N₄'s was at 100 K.", "at_300_k_w_per_m_k": 0.88, "along_x_y_and_z_at_300_k_w_per_m_k": [0.883, 0.867, 0.89], "by_temperature_w_per_m_k": {"100 K": 0.408, "150 K": 0.589, "200 K": 0.721, "250 K": 0.814, "300 K": 0.88, "400 K": 0.961, "500 K": 1.01, "600 K": 1.03}}, "dielectric_response": {"method": "Perturbation theory in r²SCAN+rVV10 by our DFT code, on a shifted 2×2×2 mesh, with the ions' part from the harmonic modes at Γ. One soft mode can dominate that part in a cell.", "known_error": "These weren't themselves checked against measurements. In 356 oxide cells both constants were a median 2% above those of a method in VASP, whose static constant erred by about 25% against measured oxides. That one was 1.6 to 1.8 times too high for five of nine films with much La or Zr, and only 0.4 to 0.6 of the four highest measured constants, those of Nb₂O₅, SrTa₂O₆, LaLuO₃ and a bismuth borate.", "electronic_dielectric_constant": 5.16, "static_dielectric_constant": 29.6, "mean_born_charges_e": {"Bi": 4.39, "O": -2.64, "Ti": 5.05, "Zr": 5.27}}, "notes_on_the_results": {"remarks": ["1 of the 6 melts showed Bragg peaks at first, and ended amorphous only when cooled again, faster."]}, "run_times": ["r²SCAN+rVV10 relaxation, perturbation theory with a field and Allen–Feldman sums in our DFT code (99 atoms): 591 s on 16 vCPUs (AMD EPYC)."]}